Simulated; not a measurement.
{"formula": "CaSn(H2PO2)6", "space_group": "R-3", "property": "phonon spectrum", "method": {"name": "harmonic phonons by finite displacements in r²SCAN+rVV10", "program": "The DFT code for the forces and phonopy 4.13 for the interpolation, with our own scripts for the force constants and sums", "known_error": "In our tests of r²SCAN on insulators without moments, the highest optical frequency at Γ, without any longitudinal shift, was typically 1.3% from the measured one (91 crystals) and the entropy at 298 K 1.2% (62), with nine in ten within about 6 and 4%, but one soft polar mode was 30% too low."}, "notes": ["The force constants are from frozen waves at 4 distinct wavevectors, on a superlattice that is at least 14 Å across.", "The LO–TO splitting is from Born charges and ε∞ found by perturbation theory with r²SCAN.", "The optical frequencies at Γ are without the shift of the longitudinal modes.", "The sums over the modes are given whether or not the crystal survives to each temperature, and leave out anharmonicity and thermal expansion.", "An instability between the calculated wavevectors could be missed, as could a weak one to a uniform strain.", "The Debye temperature is that of a Debye spectrum with the same mean frequency, and can lie far from the usual one, which rests on the sound waves.", "The dispersion's lines are in the reciprocal axes of the conventional cell, and run from Γ up to the wave that doubles the primitive cell. A point with * is interpolated, which is least sure for the lowest branches, and can make a real mode imaginary. At ζ = 0 the longitudinal modes have their shift for that direction. Only the lowest and the highest modes are listed, and … stands for the rest.", "Wavevectors q are in the reciprocal axes of the conventional cell. After ≡ comes the shortest equivalent one.", "The values leave out spin–orbit coupling.", "The remaining notes are on the crystal's structure and ground state.", "The gap in r²SCAN+rVV10 is typically 20 to 30% too narrow, by our tests."], "structure": {"cell": {"a": 11.644, "c": 9.729}, "sites": [["Ca", "3a", 0, 0, 0], ["Sn", "3b", 0, 0, 0.5], ["H", "18f", 0.0071, 0.3636, 0.9445], ["H", "18f", 0.0375, 0.5123, 0.3157], ["P", "18f", 0.0332, 0.8121, 0.7174], ["O", "18f", 0.0496, 0.8691, 0.8585], ["O", "18f", 0.0581, 0.1654, 0.3819]], "relaxed_in": "r²SCAN+rVV10", "starting_structure": "a measured one from the Crystallography Open Database"}, "values": {"has_imaginary_modes": false, "highest_frequency_cm-1": 2492, "optical_frequencies_at_gamma_cm-1": [58, 65, 65, 69, 100, 100, 111, 111, 111, 113, 113, 126, 135, 139, 139, 156, 156, 157, 157, 173, 195, 199, 205, 205, 231, 232, 232, 235, 246, 246, 276, 276, 289, 372, 372, 411, 411, 420, 434, 439, 439, 462, 462, 474, 480, 794, 798, 798, 798, 809, 809, 921, 922, 922, 924, 924, 928, 971, 971, 978, 994, 994, 1040, 1068, 1068, 1069, 1074, 1074, 1074, 1134, 1134, 1136, 1136, 1138, 1138, 1174, 1174, 1180, 1192, 1192, 1231, 2469, 2470, 2470, 2470, 2470, 2475, 2487, 2489, 2489, 2489, 2491, 2491], "highest_longitudinal_frequency_at_gamma_cm-1": 2492, "frequencies_at_zone_boundary_cm-1": {"q = (0, 1/2, 1) ≡ (1/2, 1/2, 0)": [31, 44, 48, 53, 71, 74, 76, 85, 92, 102, 105, 106, 112, 115, 127, 140, 143, 151, 152, 163, 165, 167, 175, 180, 185, 192, 208, 222, 229, 230, 245, 246, 255, 278, 288, 300, 375, 379, 411, 423, 429, 429, 436, 444, 460, 468, 475, 482, 795, 796, 798, 803, 810, 814, 920, 921, 923, 925, 926, 926, 963, 978, 987, 987, 1016, 1045, 1068, 1069, 1070, 1071, 1073, 1076, 1134, 1134, 1135, 1136, 1138, 1142, 1175, 1178, 1180, 1182, 1196, 1243, 2469, 2469, 2470, 2473, 2473, 2474, 2487, 2488, 2489, 2490, 2491, 2492], "q = (1/2, 0, 1/2)": [36, 38, 48, 57, 60, 63, 79, 90, 93, 101, 108, 111, 120, 124, 126, 130, 136, 148, 153, 158, 162, 163, 180, 182, 189, 204, 205, 218, 229, 238, 242, 245, 262, 275, 280, 302, 374, 380, 413, 420, 428, 431, 436, 439, 463, 465, 472, 485, 796, 796, 798, 806, 807, 810, 920, 922, 923, 923, 926, 927, 963, 978, 982, 997, 1012, 1040, 1068, 1069, 1070, 1071, 1075, 1076, 1133, 1135, 1135, 1137, 1138, 1139, 1178, 1179, 1184, 1188, 1220, 1231, 2469, 2470, 2470, 2471, 2473, 2474, 2487, 2488, 2489, 2490, 2491, 2492], "q = (0, 0, 3/2) ≡ (0, 1, 1/2)": [43, 43, 46, 46, 56, 58, 73, 102, 102, 109, 112, 112, 113, 127, 127, 138, 138, 143, 158, 158, 158, 158, 176, 186, 186, 192, 212, 219, 229, 229, 244, 248, 248, 285, 285, 302, 378, 378, 412, 412, 429, 433, 444, 444, 459, 459, 471, 491, 796, 796, 800, 802, 813, 813, 921, 921, 922, 925, 926, 926, 973, 982, 982, 999, 999, 1041, 1069, 1069, 1072, 1072, 1072, 1077, 1132, 1134, 1134, 1138, 1138, 1140, 1176, 1176, 1189, 1189, 1196, 1230, 2470, 2470, 2471, 2472, 2473, 2473, 2488, 2488, 2490, 2490, 2492, 2492]}, "dispersion_cm-1": {"(ζ, 0, 0)": {"ζ = 0": [0, 0, 0, 58, 65, 68, 69, 100, 100, 111, 111, 113, 113, 113, 126, 135, 139, 140, 156, "…", 2487, 2489, 2489, 2491, 2491, 2492], "ζ = 3/4*": [36, 40, 51, 54, 66, 73, 74, 85, 88, 103, 107, 111, 112, 118, 123, "…", 2488, 2489, 2490, 2492, 2492], "ζ = 3/2": [31, 44, 48, 53, 71, 74, 75, 85, 92, 102, 105, 106, 112, 115, 127, "…", 2488, 2489, 2490, 2491, 2492]}, "(ζ, ζ, 0)": {"ζ = 0": [0, 0, 0, 58, 65, 68, 69, 100, 100, 111, 111, 113, 113, 113, 126, 135, 139, 140, 156, "…", 2487, 2489, 2489, 2491, 2491, 2492], "ζ = 1/3*": [29, 38, 45, 53, 69, 70, 73, 89, 95, 104, 106, 110, 113, 118, 127, "…", 2488, 2489, 2490, 2491, 2492], "ζ = 1/2": [31, 44, 48, 53, 71, 74, 75, 85, 92, 102, 105, 106, 112, 115, 127, "…", 2488, 2489, 2490, 2491, 2492]}, "(0, 0, ζ)": {"ζ = 0": [0, 0, 0, 58, 65, 65, 69, 100, 100, 111, 111, 111, 113, 113, 126, 135, 139, 139, 156, 156, 157, 157, 173, 199, "…", 2475, 2487, 2489, 2489, 2491, 2491, 2491], "ζ = 3/4*": [48, 48, 50, 59, 59, 62, 72, 91, 91, 97, 108, 108, 113, 120, 120, 145, 145, 145, 155, 155, 167, 167, 173, 182, "…", 2474, 2488, 2488, 2488, 2491, 2492, 2492], "ζ = 3/2": [43, 43, 46, 46, 56, 58, 73, 102, 102, 109, 112, 112, 113, 127, 127, 138, 138, 143, 158, 158, 158, 158, 176, "…", 2473, 2473, 2488, 2488, 2490, 2490, 2492, 2492]}}, "density_of_states": {"bin_width_cm-1": 200, "percent_of_modes": [27, 13, 10, 3, 13, 19, 2, 0, 0, 0, 0, 0, 12]}, "mean_frequency_cm-1": 805, "mean_frequency_by_element_cm-1": {"Ca": 220, "Sn": 201, "H": 1402, "P": 491, "O": 463}, "debye_temperature_of_the_mean_frequency_K": 1544, "widest_gap_cm-1": 1212, "branch_groups": [{"branches": 33, "range_cm-1": [0, 262], "kinetic_energy_percent": {"O": 51, "P": 31}}, {"branches": 3, "range_cm-1": [275, 304], "kinetic_energy_percent": {"Ca": 60, "O": 22, "P": 13}}, {"branches": 2, "range_cm-1": [372, 380], "kinetic_energy_percent": {"O": 85, "H": 13}}, {"branches": 6, "range_cm-1": [411, 444], "kinetic_energy_percent": {"O": 76, "P": 12}}, {"branches": 4, "range_cm-1": [459, 491], "kinetic_energy_percent": {"O": 61, "P": 24}}, {"branches": 6, "range_cm-1": [794, 814], "kinetic_energy_percent": {"H": 64, "P": 20, "O": 16}}, {"branches": 6, "range_cm-1": [919, 928], "kinetic_energy_percent": {"H": 91}}, {"branches": 5, "range_cm-1": [963, 1025], "kinetic_energy_percent": {"O": 64, "P": 26}}, {"branches": 1, "range_cm-1": [1039, 1045], "kinetic_energy_percent": {"O": 78, "P": 19}}, {"branches": 6, "range_cm-1": [1067, 1079], "kinetic_energy_percent": {"H": 87}}, {"branches": 6, "range_cm-1": [1132, 1142], "kinetic_energy_percent": {"H": 89}}, {"branches": 6, "range_cm-1": [1173, 1257], "kinetic_energy_percent": {"O": 56, "P": 37}}, {"branches": 6, "range_cm-1": [2469, 2475], "kinetic_energy_percent": {"H": 97}}, {"branches": 6, "range_cm-1": [2487, 2492], "kinetic_energy_percent": {"H": 96}}], "zero_point_energy_meV_per_atom": 149.7, "vibrational_free_energy_meV_per_atom": {"50 K": 149, "100 K": 148, "200 K": 139, "298 K": 125, "600 K": 59, "1000 K": -73}, "vibrational_entropy_J_per_K_mol_atoms": {"50 K": 1.9, "100 K": 5.2, "200 K": 11.0, "298 K": 15.5, "600 K": 26.4, "1000 K": 36.5}, "isochoric_heat_capacity_J_per_K_mol_atoms": {"50 K": 3.2, "100 K": 6.5, "200 K": 10.2, "298 K": 12.8, "600 K": 18.2, "1000 K": 21.3}, "isochoric_specific_heat_at_298_K_J_per_g_K": 0.748, "mean_on_site_force_constant_N_per_m": {"Ca": 140, "Sn": 464, "H": 153, "P": 897, "O": 344}, "rms_displacement_along_one_axis_at_298_K_Å": {"Ca": 0.14, "Sn": 0.117, "H": 0.227, "P": 0.138, "O": 0.17}, "rms_displacement_along_one_axis_at_0_K_Å": {"Ca": 0.055, "Sn": 0.039, "H": 0.148, "P": 0.057, "O": 0.074}, "rms_displacement_by_axis_at_298_K_Å": {"Ca": {"c": 0.109, "perpendicular to c": 0.153}, "Sn": {"c": 0.099, "perpendicular to c": 0.125}, "H": {"c": 0.228, "perpendicular to c": 0.226}, "P": {"c": 0.123, "perpendicular to c": 0.145}, "O": {"c": 0.135, "perpendicular to c": 0.185}}}, "ground_state": {"method": "r²SCAN+rVV10", "program": "dft", "energy_above_hull_meV_per_atom": 63, "magnetic_order": "none"}, "notes_on_the_results": {"notes": ["The zone's boundary is listed only where a wave doubles the cell. The softest mode there has 35% of its kinetic energy on O, 30% on Sn and 29% on P. H moves furthest."]}, "run_times": {"this_property": ["r²SCAN+rVV10 single point (32 atoms, 32 k-points): 18 s on 4 vCPUs (AMD EPYC).", "r²SCAN+rVV10 single point, 149 runs: from 6 s (32 atoms, 32 k-points) to 27 s (64 atoms, 16 k-points) on 16 vCPUs (AMD EPYC), summing to 42 min.", "r²SCAN DFPT permittivity and Born charges with their ground state (32 atoms, 3×3×3 k-mesh, further k-points of its own for the field's response): 16 s on 16 vCPUs (AMD EPYC).", "phonopy, phonon spectrum and thermal properties from given force constants (32 atoms): 7 s on 4 vCPUs (AMD EPYC).", "phonopy, phonon density of states from given force constants (32 atoms): 4 s on 4 vCPUs (AMD EPYC).", "phonopy, phonon dispersion from given force constants (32 atoms): 2 s on 4 vCPUs (AMD EPYC).", "Together these used 11 vCPU-hours."]}}